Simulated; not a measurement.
{"formula": "C3H10I3NO3Pb", "space_group": "C2", "property": "refractive index and optical absorption", "method": {"name": "r²SCAN+rVV10 by independent particles, moved to HSE06's gap, without excitons, local fields, phonons or spin–orbit coupling", "program": "dft", "known_error": "In our tests on 54 crystals with direct gaps over 1.2 eV, it missed the refractive index measured below the gap by 3% on average, while Abbe numbers were about a quarter too high, and absorption near the edge was often only half the measured."}, "notes": ["Local fields would lower the index and the absorption most for light polarised perpendicular to its layers. In our tests on four layered semiconductors, that index less the one within the layers was 0.2 to 0.6 too high, so a large birefringence may be half the real one, and a small one many times too small or of the wrong sign. If p, d or f levels of Pb and I form a band edge, spin–orbit coupling mixes them, which can brighten a weak or forbidden transition, though not one that parity forbids, and can shrink the spread between polarisations.", "The onsets share the error of HSE06's gap. In our tests on 56 compounds of Tl, Pb or Bi, HSE06 without spin–orbit coupling missed the measured gap by 0.5 eV on average, and was usually too wide.", "If this is a halide perovskite, its gap with the coupling is far too narrow: in our tests by 0.5 eV with germanium, and in static cubic cells by 1.1 to 2.1 with tin and 1.5 with lead.", "Coordinates of k are in the reciprocal axes of the conventional cell.", "The remaining notes are on the crystal's structure and ground state.", "The gap in r²SCAN+rVV10 is typically 20 to 30% too narrow, by our tests.", "With spin–orbit coupling a gap in r²SCAN+rVV10 is usually too narrow, so it needn't be nearer the real one than the gap without."], "caution": "Some of these results are doubtful; see the notes after them.", "structure": {"cell": {"a": 22.122, "b": 6.464, "c": 8.934, "beta": 93.22}, "sites": [["N", "4c", 0.1609, -0.0053, 0.0707], ["H", "4c", 0.1063, 0.9527, 0.7261], ["H", "4c", 0.1235, 0.905, 0.086], ["H", "4c", 0.14, 0.1467, 0.6778], ["H", "4c", 0.147, 0.1217, 0.0086], ["H", "4c", 0.1551, 0.134, 0.2813], ["H", "4c", 0.1781, 0.7607, 0.3227], ["H", "4c", 0.1909, 0.9101, 0.0088], ["H", "4c", 0.2017, 0.8848, 0.7072], ["H", "4c", 0.2361, 0.9154, 0.4092], ["H", "4c", 0.2519, 0.2904, 0.7636], ["Pb", "4c", 0.0048, 0.4667, 0.2578], ["C", "4c", 0.1896, 0.0576, 0.2178], ["C", "4c", 0.2147, 0.8686, 0.3018], ["C", "4c", 0.239, 0.212, 0.1889], ["O", "4c", 0.1454, 0.0215, 0.7381], ["O", "4c", 0.2382, 0.7957, 0.6874], ["O", "4c", 0.245, 0.7459, 0.9374], ["I", "4c", 0.0146, 0.9663, 0.2548], ["I", "4c", 0.1014, 0.4905, 1.0033], ["I", "4c", 0.1079, 0.4728, 0.5259]], "relaxed_in": "r²SCAN+rVV10", "starting_structure": "a measured one from the Crystallography Open Database"}, "values": {"refractive_index_at_long_wavelengths": 2.04, "electronic_permittivity": 4.18, "refractive_index_at_589_nm": 2.19, "refractive_index_at_589_nm_by_polarisation": {"at 16° from a": 2.07, "at 13° from c": 2.12, "along b": 2.37}, "birefringence_at_long_wavelengths": 0.145, "birefringence_at_589_nm": 0.3, "abbe_number": 6.9, "onset_of_direct_absorption_at_1_per_μm_eV": 2.88, "onset_above_band_gap_eV": 0.06, "onset_of_direct_absorption_at_10_per_μm_eV": 2.98, "direct_absorption_at_589_nm_per_μm": 0, "efficiency_of_an_ideal_solar_cell_0.5_μm_thick_by_direct_absorption_percent": 5.9}, "ground_state": {"method": "r²SCAN+rVV10", "program": "dft", "energy_above_hull_meV_per_atom": 78, "magnetic_order": "none"}, "notes_on_the_results": {"notes": ["Every transition is moved up by 0.31 eV, which makes the least direct gap 2.88 eV, as in HSE06. The band gap in HSE06 is 2.82 eV, and without phonons nothing is absorbed between the two.", "The transition across r²SCAN+rVV10's least direct gap, at a point near k = (0.14, 0.5, −0.3), is weak: its Kane energy 2|p|²/m is 0.43 eV, as a mean over polarisations. The first transition at that point whose mean Kane energy is 1 eV or more lies 0.09 eV higher.", "Some polarisation reaches 1 per μm at 2.88 eV, and at 3.58 eV all of them do, a spread of 0.70 eV. The first polarisation lies along b and the last at 7° from a, 90° apart.", "Up to 10 eV, the mean ε₂, smoothed by 0.1 eV, has peaks of 3.4 at 3.1 eV, 5.4 at 4.5 eV, 7.0 at 5.3 eV and 4.2 at 7.6 eV.", "Sunlight (AM1.5G) offers 3.0 mA/cm² above the band gap of 2.82 eV, of which a film 500 nm thick on a mirror, with no reflection at its front, absorbs 2.5 by direct transitions. With only the radiative loss of a perfect absorber with that gap, a film's efficiency would be 5.9%.", "Spin–orbit coupling, which is left out, narrows the least direct gap by 0.56 eV, and may move the onsets by as much. The Abbe number would be lower, with the edge so near to blue light. A solar cell's efficiency could be far from this one."]}, "run_times": {"this_property": ["HSE06 single point with band energies (42 atoms, 16 k-points, bands at 5 k-points): 62 s on 32 vCPUs (AMD EPYC).", "r²SCAN+rVV10 single point with independent-particle optics, 2 runs (42 atoms, 36 k-points): 51 s (1 k-point for the optics, 68 empty bands) and 27 min (133 empty bands, k·p interpolation between the k-points) on 16 vCPUs (AMD EPYC).", "Together these used 8.1 vCPU-hours."]}}